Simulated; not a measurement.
{"material": "amorphous Al₆₈B₁₇Ca₁₅ oxide", "family": "silicate glasses and oxynitrides", "design": {"base": "Al", "second": "Ca", "second_percent": 15, "third": "B", "third_percent": 17, "fourth": null, "fourth_percent": 0, "nitrogen": 0}, "nominal_atomic_percent": {"Al": 28.04, "B": 7.01, "Ca": 6.19, "O": 58.76}, "method": "One cell of this glass, which learned potentials quenched from the melt and DFT then relaxed. One cell's values scatter about the glass's. Springs kept the hot anions from pairing. So fast a quench leaves more disorder than a real glass has, and the composition may really crystallise or unmix. VASP then calculated the cells in r²SCAN+rVV10 at one k-point, without spin. A cell counts as relaxed if no force is over 0.15 eV/Å. A learned potential proposes how the ions follow a strain or a field, and directions in which it slides are pinned. That can leave one cell's modulus a fifth too high. The moduli are Voigt's averages, an upper bound. Neighbours are counted within 1.32 times the cation's usual distance to its three nearest anions, and their means are over the cations. The mean bond length averages each kind of bond's median. The formation energy is from the elements' crystals and molecules, whose runs had their own cutoff and k-meshes, with no correction. The electrons' responses are plain r²SCAN's. The spectrum is of independent electrons on a finer mesh, with the empty bands raised by HSE06's shift. Tauc's line is fitted where α is 30,000 to 200,000 per cm, and no gap is given where it ends well below the cells' lowest transitions. The index is at 633 nm, from ε∞ in a finite field, with that spectrum's dispersion.", "check_against_measurements": {"summary": "Against measurements on dense films and bulk glasses of oxides and oxynitrides, this method's mean error, and its root-mean-square error in a change, were: density 1% low and 5% (45 cases); Young's modulus 18% low and 21% (29 cases); index 1% high and 3% (34 cases); dielectric constant κ 3% low and 37% (76 cases); Tauc gap 13% low and 23% (31 cases, and 1 with no value). Over amorphous materials of all sorts, they were 1% high and 2% for 50 bond lengths, and 1% high and 13% for 53 coordination numbers. No formation energy or thermal conductivity was compared.", "properties": {"density": {"bar": "met", "least_change_taken_as_resolved": "12%"}, "Young's modulus": {"bar": "missed, with an error in a change of 21% (23% among films), against a bar of 11% and 64% for predicting no change", "least_change_taken_as_resolved": "26%"}, "refractive index": {"bar": "missed, with an error in a change of 4.1% among films, against a bar of 3.5% and 19% for predicting no change", "least_change_taken_as_resolved": "7%"}, "dielectric constant κ": {"bar": "missed, with an error in a change of 37% (45% among films), against a bar of 15% and 90% for predicting no change", "least_change_taken_as_resolved": "45%"}, "Tauc gap": {"bar": "missed, with an error in a change of 23%, against a bar of 9% and 39% for predicting no change", "least_change_taken_as_resolved": "26%"}, "mean bond length": {"bar": "missed, with an error in a change of 2.7% among films, against a bar of 2% and 22% for predicting no change", "least_change_taken_as_resolved": "4%"}, "mean coordination number": {"bar": "missed, with an error in a change of 13% (15% among films), against a bar of 10% and 69% for predicting no change", "least_change_taken_as_resolved": "17%"}}}, "atoms_in_the_cell": {"Al": 27, "B": 7, "Ca": 6, "O": 57}, "density_g_per_cm3": 2.986, "mean_coordination": 4.65, "mean_bond_length_angstrom": 1.907, "formation_energy_ev_per_atom": -3.136, "static_dielectric_constant": 10.061, "refractive_index": 1.669, "tauc_gap_ev": 5.714, "electronic_dielectric_constant": 2.742, "hse06_gap_between_levels_at_gamma_ev": 5.574, "failures": ["It gave no elastic constants. They came out unstable, which this method's noise can cause."], "structure_from_the_learned_potential": {"cubic_cell_side_angstrom": 10.289, "positions_angstrom": {"Al": [[6.015, 2.974, 2.046], [1.493, 7.511, 2.189], [3.335, 8.509, 10.175], [8.696, 7.959, 5.41], [5.346, 4.194, 4.678], [7.208, 5.557, 6.533], [2.592, 5.688, 7.583], [9.999, 5.867, 4.072], [5.276, 6.429, 8.827], [3.936, 4.288, 10.138], [1.409, 8.174, 6.288], [8.175, 7.823, 8.66], [0.647, 10.229, 2.758], [5.759, 9.41, 8.344], [0.852, 8.323, 9.435], [10.142, 6.176, 6.934], [10.183, 1.8, 0.635], [4.381, 5.945, 2.57], [8.872, 0.534, 4.973], [8.812, 7.972, 1.357], [9.726, 3.411, 5.11], [7.102, 5.518, 0.421], [7.206, 6.066, 3.137], [7.881, 0.534, 1.892], [5.783, 9.047, 2.306], [2.178, 2.985, 6.089], [5.611, 2.169, 9.385]], "B": [[7.785, 3.816, 8.779], [6.515, 9.533, 5.855], [2.05, 0.481, 5.229], [4.464, 3.587, 7.126], [1.436, 2.781, 8.938], [8.905, 3.35, 2.372], [3.487, 8.73, 2.705]], "Ca": [[4.665, 7.37, 5.286], [8.755, 1.057, 8.14], [3.216, 0.523, 7.793], [5.074, 0.979, 4.46], [0.282, 5.084, 0.058], [2.039, 3.44, 2.568]], "O": [[2.992, 1.506, 5.516], [5.819, 7.162, 2.759], [7.27, 2.536, 8.995], [1.818, 2.334, 7.687], [6.935, 8.323, 5.416], [2.18, 3.478, 9.855], [8.46, 6.918, 7.051], [7.809, 4.284, 7.529], [3.206, 7.278, 2.778], [9.053, 4.06, 3.547], [0.299, 7.141, 5.362], [2.749, 7.064, 6.533], [7.794, 2.575, 2.115], [3.492, 4.872, 1.481], [5.334, 3.24, 6.174], [6.964, 6.949, 9.521], [8.266, 6.305, 1.559], [8.324, 4.524, 9.832], [10.26, 8.561, 2.14], [6.164, 0.609, 2.403], [6.362, 4.793, 2.075], [6.797, 5.233, 4.811], [5.684, 6.198, 7.125], [4.46, 9.209, 3.659], [7.464, 9.016, 1.635], [0.91, 5.264, 7.977], [9.48, 9.441, 5.834], [5.603, 5.031, 9.905], [5.124, 2.92, 3.524], [5.129, 0.566, 9.019], [0.165, 2.37, 9.281], [7.098, 0.405, 5.434], [3.281, 4.254, 6.689], [2.142, 9.528, 9.304], [5.318, 9.586, 6.591], [4.663, 8.173, 9.014], [1.144, 1.233, 1.661], [4.176, 5.356, 4.216], [1.847, 7.43, 0.355], [2.164, 9.219, 2.691], [8.566, 6.923, 3.966], [5.01, 2.746, 0.615], [9.454, 7.949, 9.92], [1.175, 3.5, 4.802], [1.082, 0.649, 4.352], [3.536, 5.769, 9.014], [9.114, 0.463, 3.222], [0.503, 7.85, 7.782], [9.968, 3.368, 1.514], [9.208, 1.99, 5.888], [2.213, 9.681, 6.042], [4.214, 8.933, 1.342], [4.494, 3.166, 8.41], [7.499, 9.369, 8.275], [0.78, 5.934, 2.681], [8.854, 0.726, 0.405], [9.534, 5.025, 5.709]]}}, "structure_relaxed_by_dft": {"cubic_cell_side_angstrom": 10.285, "positions_angstrom": {"Al": [[6.014, 2.951, 2.054], [1.493, 7.509, 2.197], [3.336, 8.522, 10.168], [8.699, 7.955, 5.404], [5.351, 4.185, 4.687], [7.206, 5.556, 6.536], [2.596, 5.69, 7.584], [10.0, 5.865, 4.068], [5.274, 6.424, 8.829], [3.935, 4.281, 10.136], [1.411, 8.173, 6.283], [8.179, 7.818, 8.654], [0.641, 10.225, 2.749], [5.763, 9.405, 8.346], [0.85, 8.319, 9.425], [10.142, 6.172, 6.932], [10.177, 1.796, 0.62], [4.37, 5.938, 2.575], [8.889, 0.539, 4.963], [8.808, 7.974, 1.359], [9.717, 3.417, 5.113], [7.099, 5.516, 0.429], [7.204, 6.059, 3.136], [7.871, 0.537, 1.885], [5.774, 9.05, 2.298], [2.183, 2.998, 6.079], [5.608, 2.159, 9.396]], "B": [[7.781, 3.812, 8.786], [6.524, 9.53, 5.851], [2.033, 0.491, 5.209], [4.471, 3.591, 7.142], [1.436, 2.79, 8.927], [8.902, 3.349, 2.369], [3.483, 8.728, 2.723]], "Ca": [[4.659, 7.364, 5.284], [8.755, 1.05, 8.124], [3.226, 0.514, 7.764], [5.073, 0.974, 4.465], [0.268, 5.093, 0.076], [2.029, 3.441, 2.551]], "O": [[2.985, 1.514, 5.495], [5.811, 7.152, 2.745], [7.264, 2.527, 8.995], [1.831, 2.339, 7.677], [6.938, 8.313, 5.419], [2.171, 3.487, 9.859], [8.458, 6.913, 7.05], [7.802, 4.287, 7.535], [3.201, 7.272, 2.796], [9.051, 4.062, 3.545], [0.304, 7.14, 5.352], [2.751, 7.065, 6.532], [7.795, 2.564, 2.116], [3.49, 4.865, 1.486], [5.341, 3.236, 6.187], [6.965, 6.945, 9.512], [8.264, 6.31, 1.558], [8.325, 4.518, 9.843], [10.254, 8.557, 2.149], [6.152, 0.626, 2.385], [6.382, 4.775, 2.08], [6.796, 5.23, 4.816], [5.677, 6.19, 7.123], [4.471, 9.205, 3.67], [7.458, 9.014, 1.644], [0.913, 5.257, 7.972], [9.475, 9.44, 5.836], [5.6, 5.034, 9.913], [5.126, 2.913, 3.536], [5.121, 0.56, 9.018], [0.159, 2.374, 9.265], [7.106, 0.403, 5.411], [3.288, 4.261, 6.693], [2.144, 9.518, 9.268], [5.323, 9.593, 6.592], [4.669, 8.168, 9.018], [1.146, 1.218, 1.637], [4.184, 5.347, 4.22], [1.849, 7.454, 0.366], [2.158, 9.218, 2.726], [8.561, 6.916, 3.965], [5.001, 2.742, 0.625], [9.454, 7.941, 9.92], [1.172, 3.517, 4.794], [1.052, 0.668, 4.343], [3.537, 5.768, 9.015], [9.104, 0.458, 3.209], [0.499, 7.84, 7.775], [9.971, 3.36, 1.511], [9.211, 1.989, 5.889], [2.201, 9.681, 6.018], [4.206, 8.935, 1.346], [4.497, 3.171, 8.43], [7.502, 9.364, 8.264], [0.774, 5.928, 2.666], [8.843, 0.72, 0.396], [9.53, 5.032, 5.707]]}}, "run_times": ["melt and quench on the learned potential PET-MAD-S 1.6 (with VASP's single points, to correct its pressure), 6 runs (97 to 104 atoms): 6,217 to 15,962 s each on 4 vCPUs (AMD EPYC).", "r²SCAN+rVV10 relaxation in VASP, 6 runs (97 to 104 atoms): 236 to 1,252 s each on 16 vCPUs (AMD EPYC).", "r²SCAN response to a field in VASP, 4 runs (97 to 102 atoms): 1,057 to 1,436 s each on 16 vCPUs (AMD EPYC).", "r²SCAN+rVV10 force constants in VASP, 4 runs (97 to 102 atoms): 419 to 794 s each on 16 vCPUs (AMD EPYC, Intel Xeon).", "r²SCAN+rVV10 elastic constants in VASP, 5 runs (97 to 104 atoms): 838 to 1,171 s each on 16 vCPUs (AMD EPYC).", "HSE06 levels in VASP, 4 runs (97 to 102 atoms): 102 to 184 s each on 16 vCPUs (AMD EPYC).", "r²SCAN optical spectrum in VASP, 4 runs (97 to 102 atoms): 313 to 749 s each on 16 vCPUs (AMD EPYC, Intel Xeon).", "r²SCAN+rVV10 elastic constants in VASP, with no result: 692 s on 16 vCPUs (AMD EPYC)."]}